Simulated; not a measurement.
{"formula": "Se", "space_group": "P3_121", "property": "point defect", "of": {"defect": "Br on Se's site"}, "method": {"name": "HSE06 supercell at one k-point, with the atoms held where r²SCAN+rVV10 left them after a search in PBEsol, and corrected for its size", "program": "VASP 6.6.1, with our DFT code for the band gap and the permittivities, and pydefect 0.10.1 for the correction", "known_error": "Twenty donors' levels were 0.13 eV from measured ones on average, but the eight deeper than 0.1 eV were 0.3 off and the worst 1.2."}, "notes": ["Charges from +1 to −1 were calculated, in a supercell of 54 atoms whose images lie 12.5 Å apart. There, at one mean-value k-point, away from Γ, VASP relaxed ten defect structures with PBEsol, and then, with r²SCAN+rVV10, the best at each charge that the defect held. A relaxation stops, often at its first step in the second functional, once it is predicted to gain under 4 meV more in the first or 8 meV in the second, and that gain is counted. One that runs out of steps may have up to 50 meV left. The size correction (after Kumagai and Oba) uses a static permittivity of 9.9 to 15.6 by axis.", "Only the nearest neighbours are listed, so longer bonds may be left out."], "caution": "The crystal's structure or ground state is in some doubt; see the notes after the results.", "structure": {"cell": {"a": 4.299, "c": 5.036}, "sites": [["Se", "3a", 0.2282, 0, "1/3"]], "relaxed_in": "r²SCAN+rVV10", "starting_structure": "a measured one from the Crystallography Open Database"}, "values": {"host_band_gap_eV": 1.57, "stable_charges": [1, 0, -1], "transition_levels": [{"charges": "+1/0", "above_valence_band_eV": 0.67, "below_conduction_band_eV": 0.9}, {"charges": "0/-1", "above_valence_band_eV": 0.91, "below_conduction_band_eV": 0.66}]}, "ground_state": {"method": "r²SCAN+rVV10", "program": "our DFT code", "energy_above_hull_meV_per_atom": 0, "magnetic_order": "none"}, "notes_on_the_results": {"notes": ["VASP then ran HSE06 on three of the defect's structures and on the perfect cell, with the atoms held. Those are the states that were stable in r²SCAN or might become so, and the hybrid hasn't tested any other charge. The valence-band top is the perfect cell's highest level, moved by r²SCAN's step from its k-point to the true top, and the gap of 1.6 eV is HSE06's by our DFT code.", "As the Fermi level rises through the gap, the defect's charge goes from +1 to 0, then −1. (+1/0) lies 0.67 eV above the valence-band top and 0.90 eV below the conduction-band bottom. (0/−1) lies 0.91 eV above the valence-band top and 0.66 eV below the conduction-band bottom.", "Counting from the valence-band top, the study from r²SCAN+rVV10's energies, in the same gap, has (+1/0) at 0.60 eV; (0/−1) at 0.81 eV.", "At a charge of +1, it has 2 Se at 2.70 to 2.74 Å, where Se had 2 Se at 2.39 Å, and lies 0.3 Å off the site. At a charge of 0, with one unpaired electron and 58% of the atoms' spin on one Se, it has 1 Se at 2.48 Å, where Se had 2 Se at 2.39 Å (of which 1 Se is now 3.18 Å away), and lies 0.4 Å off the site. At a charge of −1, it has 1 Se at 2.51 Å, where Se had 2 Se at 2.39 Å (of which 1 Se is now 3.47 Å away), and lies 0.4 Å off the site, and one Se atom has moved 1.5 Å away from the defect's site.", "The remaining notes are on the crystal's structure and ground state.", "At its size, the gap in r²SCAN+rVV10 is typically 20 to 40% too narrow, by our tests, and can be under half the real one."]}, "run_times": {"this_property": ["Our DFT code, r²SCAN single point, 2 runs (3 atoms): 6 s (135 k-points) and 7 s (486 k-points) on 4 vCPUs (AMD EPYC).", "Our DFT code, r²SCAN single point with band energies, 6 runs (3 atoms): from 5 s (135 k-points, bands at 32 k-points) to 8 s (135 k-points, bands at 106 k-points) on 4 vCPUs (AMD EPYC), summing to 39 s.", "Our DFT code, HSE06 single point with band energies (3 atoms, 243 k-points, bands at 5 k-points): 43 s on 16 vCPUs (AMD EPYC).", "Our DFT code, r²SCAN DFPT Γ-point phonons, permittivity and Born charges with their ground state (3 atoms, 288 k-points, 12×12×12 k-mesh for the density and further k-points of its own for the field's response): 79 s on 4 vCPUs (AMD EPYC).", "pydefect, finite-size charge corrections, 11 runs: 2 to 3 s each on 4 vCPUs, summing to 25 s.", "Its runs, timed or not, include those on the perfect crystal, and the semilocal search for the defect's structures."]}}